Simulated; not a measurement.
{"formula": "TiMnGa5", "space_group": "P4/mmm", "property": "relaxed structure and formation energy", "method": {"name": "r²SCAN", "program": "dft", "known_error": "On magnetic metals in our tests, it missed measured formation enthalpies by 0.08 eV per atom and volumes by 2% on average. Its competing phases and elements may have used any of our builds. Put on one zero, their energies agreed within 0.13 meV per atom in nine of ten, but about one magnetic run in fifty ended in another state."}, "notes": ["A learned potential took the relaxation's first steps, and DFT finished it. No distortion of lower symmetry was looked for, except any that an order of spins or orbitals brings, so the crystal may be unstable against one.", "The hull is built from a list of measured and predicted phases of these elements, in the same method. Most of those were relaxed by a learned potential and then loosely by DFT, which in a few left the potential's cell as it was.", "In our tests the cohesive energies of 22 transition metals missed by 0.4 eV per atom on average, and a compound carries its elements' errors in proportion.", "The states at the Fermi level are averaged over about 0.1 eV.", "A label such as Ga1 counts that element's sites, in the structure's order.", "The formation energy is relative to ω-Ti (lower in r²SCAN than its usual form), antiferromagnetic δ-Mn (lower in r²SCAN than its usual form) and α-Ga.", "Our list of phases has no other structure of this formula, so none was compared.", "r²SCAN can give a metal moments that are too large, or that the real one lacks, and can choose the wrong order."], "caution": "Some of these results are doubtful; see the notes after them.", "values": {"formation_energy_eV_per_atom": -0.242, "energy_above_hull_meV_per_atom": 63, "cohesive_energy_eV_per_atom": 3.4, "band_gap_eV": 0.0, "states_at_fermi_level_per_eV_per_atom": 0.39, "unenhanced_sommerfeld_coefficient_mJ_per_K2_per_mol_of_atoms": 0.92, "density_g_per_cm3": 6.84, "volume_Å3_per_atom": 15.65, "magnetic_order": "antiferromagnetic", "kind_of_order_is_decided_in_this_method": false, "net_moment_μB_per_formula_unit": 0.0, "dimensions_of_bonding": 3, "is_polar": false, "nearest_neighbours_Å": {"Mn–Ga": 2.49, "Ga–Ga": 2.8, "Ti–Ga": 2.8}, "neighbours": {"Ti": "12 Ga (8 at 2.80 and 4 at 2.81 Å) [cuboctahedron]", "Mn": "8 Ga at 2.49 Å [cube]", "Ga1": "8 Ga at 2.80 Å and 4 Ti at 2.81 Å [cuboctahedron]", "Ga2": "2 Mn at 2.49 Å (106° apart), 2 Ti at 2.80 Å and 7 Ga (2 at 2.80, 4 at 2.81 and 1 at 2.98 Å)"}, "shortest_distances_of_other_pairs_Å": {"Ti–Mn": 3.46, "Ti–Ti": 3.98, "Mn–Mn": 3.98}, "lowest_mixture_of_other_formulas": [{"formula": "TiGa3", "space_group": "I4/mmm", "share_of_atoms": 0.571, "formation_energy_eV_per_atom": -0.397, "structure_is_from": "the Materials Project"}, {"formula": "MnGa4", "space_group": "Im-3m", "share_of_atoms": 0.238, "formation_energy_eV_per_atom": -0.14, "structure_is_from": "the Materials Project"}, {"formula": "MnGa", "space_group": "P4/mmm", "share_of_atoms": 0.191, "formation_energy_eV_per_atom": -0.236, "structure_is_from": "the Materials Project"}], "energy_above_that_mixture_meV_per_atom": 63}, "structure": {"cell": {"a": 3.977, "c": 6.928}, "sites": [["Ti", "1a", 0, 0, 0], ["Mn", "1b", 0, 0, 0.5], ["Ga", "1c", 0.5, 0.5, 0], ["Ga", "4i", 0, 0.5, 0.2848]], "relaxed_in": "r²SCAN", "before_relaxation": {"source": "a calculated one from the Alexandria database", "space_group": "P4/mmm", "cell": {"a": 4.095, "c": 6.988}, "sites": [["Ti", "1a", 0, 0, 0], ["Mn", "1b", 0, 0, 0.5], ["Ga", "1c", 0.5, 0.5, 0], ["Ga", "4i", 0, 0.5, 0.2882]]}}, "notes_on_the_results": {"notes": ["The relaxed crystal is itself among the listed phases, one built by analogy.", "The magnetic order is undecided, since the lowest states are too close to rank with confidence."]}, "run_times": {"relaxation_and_ground_state": ["The learned potential PET-OMat, first guess at the structure, which DFT may not use (7 atoms): 8 s on 4 vCPUs (AMD EPYC).", "r²SCAN single point, 13 runs: from 6 s (7 atoms, 384 k-points, light settings) to 24 s (7 atoms, 784 k-points, spin-polarised) on 4 vCPUs, summing to 2.7 min.", "r²SCAN single point, 5 runs (spin-polarised): from 8 s (14 atoms, 192 k-points, light settings) to 18 s (14 atoms, 392 k-points) on 16 vCPUs (AMD EPYC), summing to 65 s.", "r²SCAN relaxation, 2 runs (spin-polarised): 12 s (7 atoms, 384 k-points, 7 steps) and 30 s (14 atoms, 392 k-points, 5 steps) on 16 vCPUs (AMD EPYC).", "r²SCAN single point, 3 runs (7 atoms, spin-polarised, light settings): from 21 s (400 k-points) to 39 s (392 k-points) on 4 vCPUs (AMD EPYC), summing to 82 s.", "r²SCAN single point (14 atoms, 392 k-points, spin-polarised): 75 s on 16 vCPUs (AMD EPYC).", "r²SCAN relaxation (14 atoms, 392 k-points, spin-polarised, 5 steps): 3.8 min on 16 vCPUs (AMD EPYC).", "r²SCAN single point with band energies (14 atoms, 392 k-points, bands at 123 k-points, spin-polarised): 33 s on 16 vCPUs (AMD EPYC).", "Together these used 2.3 vCPU-hours."]}}